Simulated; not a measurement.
{"formula": "HgC3NH4Cl2", "space_group": "P-1", "property": "band gap", "method": {"name": "HSE06, without phonons or spin–orbit coupling, but for the values that name the coupling", "program": "dft", "known_error": ""}, "notes": ["The change that spin–orbit coupling makes to the gap is from HSE06 made self-consistent with it.", "Coordinates of k are in the reciprocal axes of the conventional cell."], "structure": {"cell": {"a": 3.843, "b": 8.017, "c": 9.953, "alpha": 80.62, "beta": 86.34, "gamma": 80.18}, "sites": [["N", "2i", 0.0171, 0.3779, 0.1152], ["H", "2i", 0.083, 0.4111, 0.6765], ["H", "2i", 0.1038, 0.7868, 0.0079], ["H", "2i", 0.2535, 0.6991, 0.2443], ["H", "2i", 0.3492, 0.4768, 0.3091], ["Hg", "2i", 0.1337, 0.1245, 0.3101], ["C", "2i", 0.0565, 0.6579, 0.0048], ["C", "2i", 0.0751, 0.5363, 0.123], ["C", "2i", 0.1547, 0.5779, 0.2567], ["Cl", "2i", 0.3009, 0.7816, 0.5259], ["Cl", "2i", 0.3963, 0.0161, 0.819]], "relaxed_in": "r²SCAN+rVV10", "starting_structure": "a measured one from the Crystallography Open Database"}, "values": {"band_gap_eV": 3.95, "gap_type": "indirect", "valence_top_at": "Γ", "conduction_bottom_at": "zone-boundary point k = (0.5, 0.5, 0.5)", "least_direct_gap_eV": 4.06, "least_direct_gap_at": "zone-boundary point k = (0.5, 0.5, 0.5)", "band_gap_with_spin_orbit_eV": 3.93, "least_direct_gap_with_spin_orbit_eV": 4.03}, "ground_state": {"method": "r²SCAN+rVV10", "program": "dft", "energy_above_hull_meV_per_atom": 227, "band_gap_eV": 2.87, "band_gap_with_spin_orbit_eV": 2.85, "magnetic_order": "none"}, "run_times": {"this_property": ["HSE06 single point with band energies, 2 runs (22 atoms): 20 s (20 k-points, bands at 1 k-point) and 27 s (36 k-points, bands at 6 k-points) on 16 vCPUs (AMD EPYC).", "HSE06+SOC single point with band energies (22 atoms, 20 k-points, bands at 1 k-point): 80 s on 16 vCPUs (AMD EPYC).", "Together these used 34 vCPU-minutes."]}}